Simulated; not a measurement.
{"formula": "ZnO", "space_group": "F-43m", "property": "spin–orbit splittings at the band edges", "method": {"name": "r²SCAN with spin–orbit coupling", "program": "dft", "known_error": "In our tests on 11 semiconductors with no atom heavier than tellurium, r²SCAN's split-off energies were typically 5% under the measured ones (in Carrier and Wei, arXiv:cond-mat/0403409), while its gaps are usually too narrow, and its spin splittings have had only one test against measurement (Sakano et al., arXiv:1205.3005)."}, "notes": ["The bands, and so the gap, were made self-consistent with spin–orbit coupling, with no atom moved.", "The remaining notes are on the crystal's structure and ground state.", "A real form can lie above another if it is made at high pressure or temperature. DFT can also misrank two forms, as r²SCAN puts rutile above anatase, and hcp Co above bcc.", "The gap of an oxide of Zn, Cd, In or tetravalent Sn in r²SCAN is often half the real one."], "caution": "The crystal's structure or ground state is in some doubt; see the notes after the results.", "structure": {"cell": {"a": 4.553}, "sites": [["Zn", "4a", 0, 0, 0], ["O", "4c", 0.25, 0.25, 0.25]], "relaxed_in": "r²SCAN", "starting_structure": "a calculated one from the Materials Project"}, "values": {"r²SCAN_gap_without_the_coupling_eV": 1.13, "r²SCAN_gap_with_the_coupling_eV": 1.1, "valence_top_at": "Γ", "conduction_bottom_at": "Γ", "valence_split_off_energy_eV": 0.042, "valence_spin_splitting_meV": 0, "valence_spin_splitting_coefficient_α_eV_Å": "under 0.05", "conduction_spin_splitting_meV": 0, "conduction_spin_splitting_coefficient_α_eV_Å": "under 0.05"}, "measured": ["Measured: band gap 3.27 eV (zinc blende)."], "ground_state": {"method": "r²SCAN", "program": "dft", "energy_above_hull_meV_per_atom": 9, "magnetic_order": "none"}, "notes_on_the_results": {"notes": ["Without the coupling, the valence edge at Γ is a threefold level. With it, the edge there is twofold, counting spins, and a fourfold level lies 42 meV lower, which is the split-off energy. The coupling has the reverse of its sign in p orbitals, so papers often give this energy a minus sign.", "Without the coupling, the conduction edge isn't a threefold level that lies clear of the other bands, so it gets no split-off energy.", "Spins at the valence edge: the band's two branches lie within 1 meV of each other. Near Γ they have no splitting that is linear in k, or one with a coefficient under 0.05 eV Å.", "Spins at the conduction edge: the band's two branches lie within 1 meV of each other. Near Γ they have no splitting that is linear in k, or one with a coefficient under 0.05 eV Å.", "The remaining notes are on the crystal's structure and ground state.", "The crystal lies 9 meV per atom above another structure of this formula, a measured one (COD 2300450) in space group P6_3mc."]}, "run_times": {"this_property": ["r²SCAN+SOC single point with band energies (2 atoms, 7×7×7 k-mesh, with a search for the band edges): 10 s on 4 vCPUs (Intel Xeon)."]}}